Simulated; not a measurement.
{"material": "amorphous SiO₂/largely crystalline HfO₂ with an oxide layer of 75% La and 25% Ba", "family": "dipole layers between amorphous silica and largely crystalline hafnia", "design": {"dopant": "La", "codopant": "Ba", "share": 25}, "added_cations_1e14_per_cm2": {"Ba": 1.81, "La": 5.44}, "method": "Learned potentials made this structure. NEP89 quenched the two films, and PET-MAD relaxed them, and then, with every mass set to 25 u, melted the middle of the stack at 5000 K, held it at 3200 K for 4.5 ps, cooled it to 1400 K in 9 ps and then to 100 K, and relaxed it. r²SCAN at 500 eV (PAW, Γ point, dipole correction) then relaxed it for up to 12 steps, towards 0.12 eV/Å. Atoms tagged 0 stayed where the potentials put them, and those tagged 2 moved as one body. The undoped stacks' and crystalline oxides' values were calculated beforehand in the DFT code, with the same PAW files. A threshold shift is the vacuum step of a blank, which is the same stack with a layer of HfO₂, less this stack's.", "check_against_measurements": "This method missed its check: for six elements, differences between mean shifts were 0.32 V off, where 0.25 was allowed and predicting no change gives 0.44. That supports a large change's direction, and not its size. The other quantities are unchecked. No measured shift was compared for Ba.", "limits": "There is no silicon channel, gate metal or fixed charge, and the layer was put at the interface by hand. The potentials have no explicit long-range electrostatics. PET-MAD's energies favour large dipoles more than r²SCAN's do, so it probably exaggerates differences between layers. The slab's free faces can set its gap. The melt's height is fixed by an assumed volume for each oxide, which the added thickness mostly repeats.", "note": "This is one small glass. Its step scatters from glass to glass by 0.6 to 1.2 V, depending on the layer, so only the mean of many is a prediction. A state's shares are as the DFT code divides it among the atoms, and another division would give other shares.", "zero_of_the_shifts": "The blank only adds HfO₂ to HfO₂, which should shift nothing, yet its vacuum step lies 0.26 ± 0.05 V from that of the stack with no layer, for an unknown cause. So the zero of these shifts is unsure by about that much, and those from the blank were mostly more negative than the measured ones.", "threshold_shift_of_all_cells_V": {"mean": -0.888, "standard_error": 0.074, "cells": 128, "mean_from_the_stack_with_no_layer": -0.624}, "r2SCAN": {"vacuum_step_hafnia_less_silica_eV": -0.252, "slab_gap_eV": 4.011, "highest_filled_state_shares": {"O": 0.95, "Si": 0.0, "Hf": 0.05, "La": 0.0, "Ba": 0.0}, "lowest_empty_state_shares": {"O": 0.63, "Si": 0.28, "Hf": 0.01, "La": 0.05, "Ba": 0.03}, "threshold_shift_V": -0.482, "largest_force_left_eV_per_angstrom": 0.115, "dopants": {"Ba": {"effective_coordination_number": 4.18, "oxygen_bond_angstrom": 2.631, "share_of_its_oxygens_on_Si": 0.62, "share_of_its_oxygens_on_Hf": 0.38}, "La": {"effective_coordination_number": 5.76, "oxygen_bond_angstrom": 2.456, "share_of_its_oxygens_on_Si": 0.46, "share_of_its_oxygens_on_Hf": 0.58}}, "Si_O_Si_bridges": 42, "oxygens_on_one_Si": 12, "O_O_bonds": 0}, "structure_from_the_learned_potentials": {"cell_angstrom": [10.5, 10.5, 30.0], "elements": "O O Si O O O O O O O Si O O O Si Si O O Si Si O O Si Si O O Si O Si Si O Si Si Si Si Si O Si Si O Si O Si O O O O O Si O O O O O O Si O O O O O O O Si O O Si O O O O O O Hf Hf Hf O O O Hf O O O O O Hf O O O Hf Hf Hf O O O Hf O O O O O Hf O O O O O O O Hf O O O O Hf O Hf O O Hf Hf O O O Hf O O O O O Hf O Hf Hf Hf Hf O Hf O O O Hf O Hf O O O O La La Ba La O Ba O O O La O La La O O", "tags": "1010001011010010111101101000001110001111111110101111000010000010000101112211222121112211111212222121121221212212111112122111222222211112111222211111111111111111111", "positions_angstrom": [[8.322, 8.679, 10.33], [10.096, 2.97, 6.329], [0.509, 0.003, 11.393], [10.276, 7.886, 8.452], [8.275, 9.634, 7.808], [0.673, 5.413, 7.57], [7.384, 5.775, 13.11], [6.567, 9.819, 5.664], [1.098, 6.35, 10.033], [1.636, 0.425, 12.407], [7.968, 6.648, 6.678], [7.731, 2.542, 10.01], [10.433, 0.871, 7.873], [6.603, 4.826, 8.67], [7.508, 8.69, 14.894], [10.237, 1.318, 6.318], [7.093, 3.39, 14.48], [8.616, 9.528, 15.712], [10.109, 4.351, 16.035], [2.12, 5.447, 10.926], [8.426, 7.992, 5.822], [5.267, 5.067, 14.89], [8.617, 2.909, 14.083], [3.906, 7.888, 8.228], [3.343, 6.394, 11.457], [9.047, 0.356, 5.694], [1.273, 0.52, 8.704], [5.052, 3.951, 6.848], [8.095, 9.594, 6.196], [8.754, 8.41, 8.76], [5.922, 6.717, 10.981], [4.486, 7.528, 11.169], [3.107, 2.755, 9.94], [2.573, 0.771, 6.164], [4.541, 2.48, 7.299], [5.128, 10.182, 6.329], [9.983, 9.432, 12.088], [8.497, 1.775, 11.226], [8.378, 9.398, 11.809], [5.802, 4.305, 12.218], [6.776, 5.502, 11.58], [4.511, 8.488, 12.433], [6.299, 4.655, 13.775], [2.709, 4.335, 9.887], [3.325, 2.386, 11.483], [2.347, 10.496, 7.6], [8.574, 2.813, 12.459], [4.578, 6.407, 8.079], [7.987, 4.047, 9.378], [1.388, 4.865, 12.241], [8.052, 5.059, 10.666], [7.698, 0.393, 11.63], [7.896, 7.128, 8.247], [5.435, 1.147, 7.011], [3.135, 2.264, 6.503], [9.962, 4.317, 7.291], [7.831, 7.173, 15.353], [4.354, 2.448, 8.905], [2.32, 7.533, 7.989], [6.473, 6.124, 6.32], [8.878, 5.3, 6.568], [1.109, 0.936, 5.483], [4.174, 8.335, 9.773], [0.96, 6.769, 8.464], [9.624, 3.639, 8.738], [4.681, 8.892, 7.214], [5.628, 5.337, 7.471], [1.842, 1.89, 9.361], [3.78, 10.468, 5.405], [10.057, 1.335, 11.036], [0.903, 0.682, 16.636], [0.998, 9.982, 9.924], [5.813, 5.68, 22.585], [7.068, 2.178, 24.166], [8.734, 3.898, 19.156], [6.322, 2.088, 20.476], [8.536, 5.682, 22.771], [5.814, 2.179, 22.584], [5.776, 0.429, 24.541], [3.402, 7.276, 19.121], [5.774, 7.435, 24.54], [7.435, 2.374, 18.702], [6.806, 9.286, 18.199], [10.171, 3.921, 20.859], [0.521, 3.931, 24.533], [9.652, 7.43, 23.059], [9.796, 7.44, 20.986], [4.62, 7.376, 20.882], [7.356, 3.946, 20.747], [5.485, 10.082, 16.99], [3.464, 0.629, 19.366], [7.07, 9.177, 24.166], [9.827, 0.42, 20.972], [3.288, 2.181, 22.78], [5.816, 9.176, 22.583], [9.65, 3.93, 23.058], [0.522, 0.43, 24.533], [7.174, 5.172, 18.493], [8.538, 9.18, 22.772], [4.701, 4.009, 20.907], [9.934, 9.001, 18.458], [4.4, 7.433, 23.071], [1.616, 0.067, 19.883], [8.217, 7.429, 24.589], [2.962, 3.931, 24.593], [4.718, 5.69, 18.823], [5.774, 3.933, 24.541], [2.965, 1.914, 14.536], [8.215, 3.93, 24.585], [1.813, 9.179, 24.166], [2.232, 5.378, 19.509], [0.52, 7.43, 24.533], [4.898, 2.171, 19.029], [9.616, 4.204, 14.377], [6.126, 5.644, 20.38], [3.016, 7.723, 17.208], [0.547, 1.946, 20.441], [0.564, 5.674, 22.577], [7.109, 7.41, 20.119], [1.814, 5.678, 24.165], [7.069, 5.68, 24.166], [4.392, 9.245, 19.013], [4.585, 0.453, 20.981], [7.104, 0.287, 20.537], [9.651, 0.431, 23.06], [3.286, 9.183, 22.78], [2.962, 0.431, 24.595], [3.286, 5.682, 22.779], [0.561, 2.178, 22.578], [8.217, 0.429, 24.588], [4.402, 0.431, 23.072], [2.363, 2.438, 19.714], [0.16, 9.165, 20.319], [3.586, 3.947, 19.192], [6.049, 9.129, 20.343], [4.402, 3.933, 23.069], [6.407, 1.185, 16.49], [2.358, 2.046, 16.371], [1.093, 7.875, 14.624], [0.563, 9.176, 22.578], [8.534, 2.18, 22.772], [1.815, 2.18, 24.165], [2.96, 7.431, 24.594], [0.517, 5.896, 20.433], [8.903, 3.698, 16.895], [3.604, 3.474, 17.215], [1.644, 7.749, 19.99], [10.229, 5.952, 16.146], [8.932, 0.964, 17.1], [8.261, 7.262, 17.883], [4.422, 0.488, 12.753], [6.078, 3.467, 16.956], [9.183, 1.642, 14.79], [3.604, 7.016, 14.594], [9.796, 5.674, 18.915], [5.933, 9.104, 15.244], [0.996, 3.519, 15.972], [1.404, 2.68, 13.068], [7.774, 8.729, 13.174], [1.067, 8.896, 16.652], [9.846, 6.734, 13.966], [10.072, 2.313, 18.817], [3.608, 0.516, 17.259]]}, "structure_after_r2SCAN": {"cell_angstrom": [10.5, 10.5, 30.0], "elements": "O O Si O O O O O O O Si O O O Si Si O O Si Si O O Si Si O O Si O Si Si O Si Si Si Si Si O Si Si O Si O Si O O O O O Si O O O O O O Si O O O O O O O Si O O Si O O O O O O Hf Hf Hf O O O Hf O O O O O Hf O O O Hf Hf Hf O O O Hf O O O O O Hf O O O O O O O Hf O O O O Hf O Hf O O Hf Hf O O O Hf O O O O O Hf O Hf Hf Hf Hf O Hf O O O Hf O Hf O O O O La La Ba La O Ba O O O La O La La O O", "tags": "1010001011010010111101101000001110001111111110101111000010000010000101112211222121112211111212222121121221212212111112122111222222211112111222211111111111111111111", "positions_angstrom": [[8.343, 8.711, 10.295], [10.096, 2.97, 6.329], [0.56, 0.022, 11.348], [10.276, 7.886, 8.452], [8.275, 9.634, 7.808], [0.673, 5.413, 7.57], [7.58, 5.875, 12.949], [6.567, 9.819, 5.664], [1.126, 6.386, 10.036], [1.665, 0.498, 12.353], [7.968, 6.648, 6.678], [7.702, 2.538, 9.921], [10.433, 0.871, 7.873], [6.603, 4.826, 8.67], [7.696, 8.644, 14.711], [10.237, 1.318, 6.318], [7.376, 3.463, 14.284], [8.849, 9.543, 15.382], [10.454, 4.451, 15.708], [2.194, 5.492, 10.891], [8.426, 7.992, 5.822], [5.553, 5.1, 14.779], [8.886, 3.015, 13.836], [3.906, 7.888, 8.228], [3.484, 6.393, 11.313], [9.047, 0.356, 5.694], [1.273, 0.52, 8.704], [5.052, 3.951, 6.848], [8.095, 9.594, 6.196], [8.754, 8.41, 8.76], [6.042, 6.818, 10.855], [4.587, 7.569, 11.087], [3.1, 2.776, 9.913], [2.573, 0.771, 6.164], [4.541, 2.48, 7.299], [5.128, 10.182, 6.329], [10.039, 9.441, 12.038], [8.551, 1.789, 11.1], [8.433, 9.441, 11.749], [5.961, 4.408, 12.097], [6.912, 5.616, 11.453], [4.609, 8.513, 12.353], [6.55, 4.732, 13.627], [2.669, 4.344, 9.834], [3.374, 2.444, 11.441], [2.347, 10.496, 7.6], [8.735, 2.924, 12.222], [4.578, 6.407, 8.079], [8.0, 4.048, 9.337], [1.507, 5.008, 12.259], [8.166, 5.129, 10.536], [7.748, 0.438, 11.6], [7.896, 7.128, 8.247], [5.435, 1.147, 7.011], [3.135, 2.264, 6.503], [9.962, 4.317, 7.291], [8.071, 7.156, 15.201], [4.354, 2.448, 8.905], [2.32, 7.533, 7.989], [6.473, 6.124, 6.32], [8.878, 5.3, 6.568], [1.109, 0.936, 5.483], [4.21, 8.405, 9.73], [0.96, 6.769, 8.464], [9.624, 3.639, 8.738], [4.681, 8.892, 7.214], [5.628, 5.337, 7.471], [1.846, 1.898, 9.336], [3.78, 10.468, 5.405], [10.065, 1.269, 10.849], [1.195, 0.839, 16.339], [1.073, 9.951, 9.9], [6.315, 5.749, 22.238], [7.57, 2.247, 23.82], [9.19, 3.964, 18.82], [6.771, 2.164, 20.14], [9.038, 5.751, 22.425], [6.316, 2.248, 22.237], [6.278, 0.498, 24.194], [3.876, 7.336, 18.81], [6.276, 7.504, 24.194], [7.853, 2.452, 18.366], [7.244, 9.391, 17.888], [10.641, 3.992, 20.512], [1.023, 4.0, 24.186], [10.154, 7.5, 22.712], [10.268, 7.512, 20.633], [5.085, 7.453, 20.534], [7.833, 4.01, 20.421], [5.804, 10.105, 16.75], [3.896, 0.716, 19.075], [7.572, 9.246, 23.82], [10.283, 0.492, 20.634], [3.79, 2.25, 22.434], [6.318, 9.245, 22.236], [10.152, 4.0, 22.712], [1.024, 0.499, 24.187], [7.632, 5.26, 18.198], [9.04, 9.249, 22.426], [5.183, 4.065, 20.571], [10.362, 9.155, 18.113], [4.902, 7.502, 22.724], [2.065, 0.147, 19.578], [8.719, 7.498, 24.242], [3.464, 4.0, 24.246], [5.18, 5.736, 18.48], [6.276, 4.002, 24.195], [3.257, 1.964, 14.356], [8.717, 4.0, 24.238], [2.315, 9.248, 23.819], [2.721, 5.483, 19.238], [1.022, 7.499, 24.187], [5.319, 2.246, 18.698], [9.884, 4.312, 14.091], [6.606, 5.715, 20.04], [3.532, 7.822, 16.906], [0.979, 2.022, 20.096], [1.066, 5.744, 22.23], [7.568, 7.49, 19.806], [2.316, 5.747, 23.818], [7.571, 5.75, 23.819], [4.844, 9.344, 18.698], [5.071, 0.526, 20.646], [7.578, 0.376, 20.199], [10.153, 0.5, 22.714], [3.788, 9.252, 22.434], [3.463, 0.5, 24.249], [3.788, 5.751, 22.432], [1.062, 2.248, 22.232], [8.719, 0.498, 24.241], [4.904, 0.5, 22.725], [2.771, 2.516, 19.319], [0.609, 9.247, 19.984], [4.028, 4.029, 18.892], [6.525, 9.221, 20.009], [4.904, 4.002, 22.722], [6.695, 1.214, 16.19], [2.699, 2.153, 16.177], [1.434, 8.035, 14.42], [1.065, 9.245, 22.232], [9.036, 2.249, 22.425], [2.317, 2.249, 23.818], [3.462, 7.5, 24.247], [0.972, 5.97, 20.084], [9.29, 3.778, 16.596], [3.978, 3.572, 16.927], [2.065, 7.844, 19.541], [10.599, 6.045, 15.839], [9.224, 0.949, 16.826], [8.72, 7.346, 17.581], [4.562, 0.533, 12.616], [6.459, 3.544, 16.692], [9.553, 1.748, 14.458], [3.894, 7.0, 14.445], [10.281, 5.716, 18.561], [6.132, 9.057, 15.061], [1.355, 3.632, 15.589], [1.513, 2.751, 13.08], [7.81, 8.68, 13.015], [1.603, 9.1, 16.437], [10.214, 6.917, 13.722], [10.474, 2.352, 18.489], [3.883, 0.544, 16.977]]}, "run_times": ["melt and quench of 2 cells with the learned potential PET-MAD, 64 runs (163 atoms): 2,052 to 6,384 s each on 4 vCPUs (AMD EPYC, Intel Xeon).", "r²SCAN relaxation, 128 runs (163 atoms): 150 to 1,364 s each on 16 vCPUs (AMD EPYC, Intel Xeon).", "HSE06 single point, 4 runs (163 atoms): 572 to 714 s each on 16 vCPUs (AMD EPYC)."]}